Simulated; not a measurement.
{"formula": "K2CrO4", "space_group": "Pnma", "property": "the electronic and static permittivities, Born charges and optical vibrations at Γ", "method": {"name": "a repeat of the dielectric response, starting from the crystal as relaxed in r²SCAN", "program": "VASP 6.6.1", "run_in": "r²SCAN", "the_first_calculation_was_run_in": "r²SCAN", "as_run": ["VASP calculated the response to a field from finite fields, and the vibrations at Γ from displacements in r²SCAN, for the crystal as our DFT code relaxed it."], "by_quantity": ["birefringence: r²SCAN, of the electrons alone, at long wavelengths; in size", "refractive index: r²SCAN, of the electrons alone, at long wavelengths"], "the_first_calculation_in_general": "Perturbation theory gives the electronic permittivity and, except in most magnets, the Born charges. Where it can't take the ground state's functional, another stands in. Harmonic vibrations give the ions' part. Against measurements, r²SCAN's electronic permittivity was typically 5% off (HSE06's 2%), at worst 31% high or 66% low, and the top frequency 3%. Across 120 crystals, r²SCAN's static permittivity was typically 4% off below 20, and 21% above. Our DFT code gives the electrons' response and force constants. A repeat uses VASP. Our own scripts take slopes where runs give only forces or Berry phases, impose symmetry and sum rules, find the modes, and apply Gonze and Lee's formulas.", "caveats": ["VASP's response to a field is on a fixed k-mesh, and unlike our DFT code's has no test of its own error."]}, "notes": ["VASP calculated the response to a field from finite fields, and the vibrations at Γ from displacements in r²SCAN, for the crystal as our DFT code relaxed it.", "VASP's response to a field is on a fixed k-mesh, and unlike our DFT code's has no test of its own error. We set its finite fields up to 2.5 times as strong as those from which VASP warns of tunnelling."], "caution": "Some of these results are doubtful; see the notes after them.", "values": {"electronic_permittivity": 2.69, "static_permittivity": 7.2, "refractive_index": 1.641, "birefringence": 0.018, "lowest_optical_vibration_at_Γ_in_cm⁻¹": 13, "highest_vibration_at_Γ_without_the_longitudinal_shift_in_cm⁻¹": 978, "highest_vibration_at_Γ_with_the_longitudinal_shift_in_cm⁻¹": 994}, "structure": {"cell": {"a": 7.632, "b": 5.857, "c": 10.349}, "sites": [["K", "4c", 0.0125, 0.25, 0.1978], ["K", "4c", 0.3363, 0.25, 0.9157], ["Cr", "4c", 0.2713, 0.25, 0.5782], ["O", "4c", 0.1996, 0.25, 0.4282], ["O", "4c", 0.4856, 0.25, 0.581], ["O", "8d", 0.1962, 0.0214, 0.6513]], "relaxed_in": "r²SCAN", "starting_structure": "a measured one from the Crystallography Open Database"}, "notes_on_the_results": {"notes": ["Electronic permittivity ε∞, with the ions held: 2.72 along a, 2.71 along b and 2.66 along c, with a mean of 2.69. Well below the gap and above the vibrations, the mean gives a refractive index of 1.641, and the birefringence is 0.018.", "Born charges in e, as means over directions: K1 +1.30, K2 +1.20 (principal values +1.07, +1.16 and +1.38), Cr +2.72, O1 −1.32 (principal values −2.49, −0.74 and −0.72), O2 −1.27 (principal values −2.60, −0.63 and −0.59), O3 −1.32 (principal values −2.56, −0.72 and −0.68).", "Static permittivity, with the ions free and the cell held: 5.62 along a, 8.56 along b and 7.44 along c, with a mean of 7.21. Of the 4.51 that the ions add to the mean, 0.84 comes from the vibration at 111 cm⁻¹ (kinetic energy 66% K and 26% O), 0.67 from that at 94 cm⁻¹ (75% K and 15% O) and 0.55 from that at 55 cm⁻¹ (91% O). The polar vibrations' mean frequency, weighted by what each adds and taken over inverse squares, is 98 cm⁻¹.", "Optical vibrations at Γ, without the longitudinal shift, run from 13 to 978 cm⁻¹, and number 81. The lowest one's kinetic energy is 58% O, 27% K and 15% Cr, and the highest one's 69% O and 31% Cr. With the field that a long polar wave brings, the highest frequency in any direction is 994 cm⁻¹.", "The lowest frequency is too near zero to tell whether the crystal would distort, since for such a vibration a real one under 20 cm⁻¹ can't be told from an imaginary one."], "on_the_method": {"caveats": ["The lowest frequency is too near zero to tell whether the crystal would distort, since for such a vibration a real one under 20 cm⁻¹ can't be told from an imaginary one."]}}, "run_times": {"this_calculation": ["VASP, r²SCAN finite-field permittivity and Born charges with their ground state (28 atoms, 36 k-points): 2.3 h on 16 vCPUs (AMD EPYC).", "VASP, r²SCAN forces in one displaced cell for Γ phonons, 26 runs (28 atoms, 24 k-points): 4.1 to 12 min each on 16 vCPUs, summing to 2.7 h.", "Together these used 79 vCPU-hours."]}}